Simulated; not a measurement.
{"formula": "Nb3Fe8Ir", "space_group": "P3m1", "property": "magnetocrystalline anisotropy and orbital moments", "method": {"name": "r²SCAN with spin–orbit coupling, in the projected form, by second variation, summed by tetrahedra, without the spins' canting", "program": "dft", "known_error": "On 20 ferromagnetic metals in our tests, given their measured structures and orders, it had the measured easy direction for 16 and the anisotropy constant within a factor of two for 10, but another order can reverse its sign. r²SCAN has no unique form for spins that can tilt. On 60 random magnets with small cells, in the DFT code but with smearing, older PAW data and coarser k-meshes, the spin–orbit part in its multicollinear form, which we trust less, differed from the projected form's by a median of 21%, and had the other sign for 6."}, "notes": ["With so heavy an element, second variation can be a third off a self-consistent result.", "The anisotropy is for 0 K, and includes the dipolar energy. We haven't tested the orbital moments against measurements.", "An element's sites are numbered as they come in the structure.", "The remaining notes are on the crystal's structure and ground state.", "r²SCAN puts the magnetic metals Cr, Fe and Co too low in energy beside many of their compounds, so one that has been made can seem unstable, most of all where that element is among its competing phases.", "r²SCAN can give a metal moments that are too large, or that the real one lacks, and can choose the wrong order."], "caution": "Some of these results are doubtful; see the notes after them.", "structure": {"cell": {"a": 4.837, "c": 7.9}, "sites": [["Nb", "1a", 0, 0, 0], ["Nb", "1a", 0, 0, 0.3917], ["Nb", "1b", "1/3", "2/3", 0.5354], ["Fe", "1c", "2/3", "1/3", 0.452], ["Fe", "1c", "2/3", "1/3", 0.9533], ["Fe", "3d", 0.497, 0.503, 0.2038], ["Fe", "3d", 0.835, 0.165, 0.7039], ["Ir", "1b", "1/3", "2/3", 0.9035]], "relaxed_in": "r²SCAN", "starting_structure": "a calculated one from the Alexandria database"}, "values": {"anisotropy_constant_MJ_per_m3": -0.048, "anisotropy_energy_meV_per_magnetic_atom": -0.006, "easy_plane_at_right_angles_to": "c", "direction_is_clear_of_the_k_point_error": false, "spin_magnetisation_T": 1.33, "orbital_moments_μB": {"spins along c": {"Nb1": -0.042, "Nb2": 0.008, "Nb3": -0.03, "Fe1": 0.048, "Fe2": 0.113, "Fe3": 0.057, "Fe4": 0.07, "Ir": 0.134}, "spins along a": {"Nb1": -0.039, "Nb2": -0.007, "Nb3": -0.025, "Fe1": 0.051, "Fe2": 0.098, "Fe3": 0.07, "Fe4": 0.077, "Ir": 0.135}}}, "ground_state": {"method": "r²SCAN", "program": "dft", "energy_above_hull_meV_per_atom": 94, "magnetic_order": "ferrimagnetic"}, "notes_on_the_results": {"notes": ["Spin–orbit coupling is added to the collinear state by second variation. In r²SCAN the spin moments within atomic spheres are Nb1 −0.52, Nb2 −0.42, Nb3 −0.40, Fe1 2.60, Fe2 2.70, Fe3 2.55, Fe4 2.51, Ir 0.56 μB. The magnetic atoms are taken to be those of Fe1, Fe2, Fe3 and Fe4.", "The spins come out lying in the plane at right angles to c. Along c they cost 0.0060 meV per magnetic atom more, so K = −0.048 MJ/m³, to within about 0.137 from the k-points and how they are summed. K is too near its error, so which direction is easier isn't settled.", "In meV per magnetic atom, the energy along a less that along c is made of −0.042 from spin–orbit coupling in second variation with smearing, +0.034 from removing the smearing and +0.002 from the dipolar fields between the atoms (without a sample's shape). Half the change in each element's spin–orbit energy is Nb +0.032, Fe −0.028, Ir −0.032. That splits what two elements cause together equally between them, and would add up to the first part if second order were exact. The shares leave out what removing the smearing adds, so they are at best a rough guide to which element causes the anisotropy.", "Orbital moments are means over a site's atoms, projected on orthogonalised (Löwdin) atomic orbitals, in second variation, and positive where parallel to the atom's spin.", "The anisotropy field 2|K|/M would be 0.090 T, but no field, magnetic hardness or energy product is given as a value, since K's sign isn't settled.", "The dipolar part is summed over the spin density of the run without spin–orbit coupling. It leaves out each atom's field on itself, taking an atom to be all the points that lie nearest to it. With touching spheres as the atoms, it would be +0.0017 meV per magnetic atom, in place of +0.0016.", "In its projected form, r²SCAN sees the spin density only along the direction that is being tested, so a tilt of the spins away from that direction has no exchange field. Symmetry lets the spins cant when they lie along some of these directions. The projected form leaves out the energy of that canting, which can exceed the whole anisotropy, and reverse its sign.", "The finest k-mesh has 7,776 points. The directions' energies are summed on it by tetrahedra, which have no smearing but converge more slowly with the k-mesh. The density, the spin and orbital moments and the elements' shares have a Gaussian smearing of 0.1 eV. The PAW data and the cutoff, of 627 eV, are the defaults of the DFT code.", "The remaining notes are on the crystal's structure and ground state.", "Another structure of this formula, one from OQMD in space group R3m, lies 11 meV per atom below the crystal."]}, "run_times": {"this_property": ["r²SCAN single point (12 atoms, 288 k-points, spin-polarised): 67 s on 8 vCPUs (Intel Xeon).", "NumPy and SciPy, dipolar sum over the spin density: 8 s on 8 vCPUs (Intel Xeon).", "r²SCAN single point with force-theorem magnetic anisotropy, continued from the converged state, 2 runs (12 atoms, 288 k-points, spin-polarised): 8.1 min (2,304-point k-mesh for the non-self-consistent bands) and 21 min (7,776-point k-mesh for the non-self-consistent bands) on 8 vCPUs (Intel Xeon).", "Together these used 4.1 vCPU-hours."]}}